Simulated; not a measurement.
{"formula": "Sr2AcAlO5", "space_group": "I4/mcm", "property": "orbital make-up of the electronic states", "method": {"name": "r²SCAN, with Löwdin's projections of the states", "program": "our DFT code", "known_error": "In our tests on 61 crystals, our DFT code and VASP agreed within 0.05 eV on a centre and 1 point on a share nine times in ten, but another choice of orbitals often changes a share by 10 to 60% of itself, and typically moves a centre by 0.1 eV, or by 0.3 for an early metal's d and 0.7 for a metal's p."}, "notes": ["Our DFT code projects the states on free atoms' orbitals, made orthogonal by Löwdin's method, and our own script averages over energy, so counts and shares are approximate.", "A shell's centre is the mean energy of the middle 80% of its filled states, over all its element's atoms, and its marks are the means around their 10% and 90% points. Its count includes its share of the bonds, so a formally empty shell has one too.", "What a shell has below the lowest energy that is counted, as in the 2s bands of N, O and F, is left out, so its count can be short.", "Energies are from the valence-band top, and states are counted down to −12 eV. A shell may have gaps between its marks, so its centre is a mean and needn't be a level. Weight in a distant band can pull a mark far out, and the centre too.", "The shares of the highest filled and the lowest empty state are means over any states that are degenerate with them. Those within 0.3 eV can differ, since a flatter band nearby can outweigh that state.", "The rest of the states lies in shells that aren't named, such as most elements' outer s, or in no orbital, as between the atoms. Most metals' empty p shells aren't projected on, so their neighbours' counts and shares take in part of that weight.", "The empty d shell of Sr is projected on for the shares, and not for the counts.", "The d shells of Sr and Ac are wide enough to take in part of the neighbours' states, so their weight in the filled states can be too high.", "The f shell of Ac is empty in the free atom, so its count is mixed in from other states, and its weight in the filled states depends much on the projection.", "r²SCAN puts the empty f levels of Ac too low, so their share of the lowest empty states can be too high.", "The values leave out spin–orbit coupling.", "The remaining notes are on the crystal's structure and ground state.", "The gap in r²SCAN is typically 20 to 30% too narrow, by our tests."], "structure": {"cell": {"a": 6.804, "c": 11.208}, "sites": [["Sr", "8h", 0.1733, 0.6733, 0], ["Al", "4b", 0, 0.5, 0.25], ["Ac", "4a", 0, 0, 0.25], ["O", "4c", 0, 0, 0], ["O", "16l", 0.1442, 0.6442, 0.3454]], "relaxed_in": "r²SCAN", "starting_structure": "a calculated one from the Alexandria database"}, "values": {"filled_shells": {"Al 3p": {"electrons_per_atom": 0.6, "centre_eV": -3.23, "lower_mark_eV": -3.7, "upper_mark_eV": -2.2}, "Ac 6d": {"electrons_per_atom": 1.1, "centre_eV": -2.36, "lower_mark_eV": -3.7, "upper_mark_eV": -0.9}, "Ac 5f": {"electrons_per_atom": 0.4, "centre_eV": -1.93, "lower_mark_eV": -3.9, "upper_mark_eV": -0.4}, "O 2p": {"electrons_per_atom": 5.1, "centre_eV": -1.92, "lower_mark_eV": -3.6, "upper_mark_eV": -0.5}}, "shares_within_0.3_eV_of_the_valence_band_top_percent": {"O 2p": 89, "Sr 4d": 4, "Ac 5f": 2, "Ac 6d": 1, "the rest": 4}, "shares_within_0.3_eV_of_the_conduction_band_bottom_percent": {"Sr 4d": 49, "Ac 6d": 28, "Ac 5f": 6, "O 2p": 5, "Al 3p": 4, "the rest": 8}, "shares_of_the_highest_filled_state_percent": {"O 2p": 92, "Sr 4d": 5, "Ac 5f": 1, "the rest": 3}, "shares_of_the_lowest_empty_state_percent": {"Sr 4d": 48, "Ac 6d": 33, "O 2p": 5, "Ac 5f": 5, "Al 3p": 3, "the rest": 6}}, "ground_state": {"method": "r²SCAN", "program": "our DFT code", "energy_above_hull_meV_per_atom": 6, "magnetic_order": "none"}, "run_times": {"this_property": ["Our DFT code, r²SCAN single point with density of states, 2 runs (18 atoms, 5×5×5 k-mesh, 10×10×10 k-mesh for the density of states): 13 to 36 s each on 16 vCPUs.", "Of these, the runs added for the analysis of the shells (methods run: r²SCAN) used 3.5 vCPU-minutes.", "Of these, the runs added for the analysis of the band edges (methods run: r²SCAN) used 9.6 vCPU-minutes.", "A calculation may also rest on runs that weren't added for it."]}}